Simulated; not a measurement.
{"formula": "C10H8CaCuO11", "space_group": "C2/c", "property": "band gap", "method": {"name": "HSE06, without phonons or spin–orbit coupling", "program": "dft", "known_error": "In our tests on nine magnetic oxides of copper, HSE06's gap was always wider than the measured one, by 1.4 eV on average."}, "notes": ["Excitations within a partly filled d shell can absorb light far below this gap.", "Coordinates of k are in the reciprocal axes of the conventional cell.", "The remaining notes are on the crystal's structure and ground state.", "r²SCAN binds monovalent Cu in oxides too weakly against divalent Cu and the metal, by about 0.1 eV for each Cu atom in our test against measurement. So it makes Cu₂O unstable against CuO and Cu, though the real one is stable.", "r²SCAN+rVV10 can choose the wrong magnetic order, or give one to a crystal that really has none."], "caution": "The crystal's structure or ground state is in some doubt; see the notes after the results.", "structure": {"cell": {"a": 13.542, "b": 14.019, "c": 8.889, "beta": 129.51}, "sites": [["Ca", "4e", 0, 0.1038, 0.25], ["Cu", "4e", 0, 0.3903, 0.25], ["H", "8f", -0.0098, 0.4117, 0.6523], ["H", "8f", 0.1004, 0.1348, 0.9723], ["H", "8f", 0.2142, 0.4471, 0.5589], ["H", "8f", 0.2171, 0.3377, 0.5701], ["C", "8f", 0.1393, 0.2885, 0.1828], ["C", "8f", 0.1551, 0.0888, 0.7398], ["C", "8f", 0.1664, 0.1851, 0.9853], ["C", "8f", 0.203, 0.2667, 0.0984], ["C", "8f", 0.2117, 0.1687, 0.8846], ["O", "4e", 0, 0.5485, 0.25], ["O", "8f", 0.0896, 0.3706, 0.1448], ["O", "8f", 0.1325, 0.2254, 0.2768], ["O", "8f", 0.1375, 0.0097, 0.7877], ["O", "8f", 0.124, 0.1083, 0.5776], ["O", "8f", 0.1582, 0.3919, 0.5214]], "relaxed_in": "r²SCAN+rVV10", "starting_structure": "a measured one from the Crystallography Open Database"}, "values": {"band_gap_eV": 4.02, "gap_type": "direct", "valence_top_at": "Γ", "conduction_bottom_at": "Γ", "least_direct_gap_eV": 4.02, "sizes_of_the_largest_moments_within_atomic_spheres_μB": {"Cu": 0.78}}, "ground_state": {"method": "r²SCAN+rVV10", "program": "dft", "energy_above_hull_meV_per_atom": 133, "band_gap_eV": 1.91, "magnetic_order": "ferromagnetic", "kind_of_order_is_decided_in_this_method": false}, "notes_on_the_results": {"notes": ["Both edges belong to the minority spin.", "The conduction bands are as low at the zone-boundary point k = (0.5, 0.5, −0.5), to within 0.01 eV.", "The remaining notes are on the crystal's structure and ground state.", "The crystal's relaxation moved far from the starting structure.", "Its cell's b ends 6% longer than in the measured structure from which it began, which is beyond the usual error.", "The magnetic order is undecided, since the lowest states are too close to rank with confidence.", "The gap depends on the order: in r²SCAN+rVV10 and on the same k-points, another state, with opposed spins and no net moment, has a gap that is 0.07 eV wider."]}, "run_times": {"this_property": ["HSE06 single point with band energies (62 atoms, 16 k-points, bands at 3 k-points, spin-polarised): 76 s on 32 vCPUs (AMD EPYC)."]}}